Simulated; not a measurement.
{"formula": "Y3PdPt", "space_group": "P-1", "property": "electric field gradients and quadrupole couplings", "method": {"name": "r²SCAN", "program": "our DFT code", "known_error": "These runs use's own PAW data, which differ from the ground state's."}, "notes": ["The gradients are for atoms at rest. Vzz is the tensor's principal value of largest size. A coupling is the size of eQVzz/h, for the isotope's tabulated quadrupole moment Q (Stone, IAEA, INDC(NDS)-0833, 2021). A site's number counts its element's sites in the structure's order.", "Spin–orbit coupling is left out, which can move the gradients at and beside Pt. In our tests it moved some heavy elements' by next to nothing, and Bi's in Bi₂Se₃ by over half.", "We haven't compared a gradient at Pt with measurement, so the known error doesn't cover it."], "caution": "Some of these results are doubtful; see the notes after them.", "structure": {"cell": {"a": 5.545, "b": 7.138, "c": 7.117, "alpha": 97.95, "beta": 112.66, "gamma": 90.64}, "sites": [["Y", "2i", 0.0541, 0.167, 0.3375], ["Y", "2i", 0.2755, 0.656, 0.3343], ["Y", "2i", 0.4002, 0.2532, 0.9951], ["Pd", "2i", 0.456, 0.9824, 0.6786], ["Pt", "2i", 0.239, 0.4848, 0.6776]], "relaxed_in": "r²SCAN", "starting_structure": "a calculated one from the Alexandria database"}, "values": {"sites": {"Y1": {"Vzz_1e21_V_per_m2": -5.49, "asymmetry": 0.47}, "Y2": {"Vzz_1e21_V_per_m2": -5.51, "asymmetry": 0.3}, "Y3": {"Vzz_1e21_V_per_m2": 10.6, "asymmetry": 0.37}, "Pd": {"Vzz_1e21_V_per_m2": -5.54, "asymmetry": 0.82, "isotope": "105Pd", "quadrupole_coupling_size_MHz": 88.4, "highest_NQR_line_MHz": 24.1}, "Pt": {"Vzz_1e21_V_per_m2": 15.4, "asymmetry": 0.76, "Vzz_axis": "at 50° to its shortest bond (to Y)"}}}, "ground_state": {"method": "r²SCAN", "program": "our DFT code", "energy_above_hull_meV_per_atom": 96, "magnetic_order": "none"}, "notes_on_the_results": {"notes": ["By Löwdin's projections in our DFT code, Pt's d orbitals hold 9.00 electrons, and dxy + dx²−y² − (dxz + dyz)/2 − dz² is −0.01, with z along the axis of Vzz. These counts move charge from anions to cations, so they compare only between sites with like neighbours, and to about 0.03 electron. A positive imbalance makes Vzz more positive, but uneven p orbitals, which aren't counted, often outweigh it.", "The gradient at Pd and Pt is what is left of large parts that cancel. In our repeats of gradients over 0.3 × 10²¹ V/m² that passed our other checks, our DFT code's and VASP's sizes differed by over a quarter at 3 of 36 sites of Pd.", "At Y1, Y2, Y3 and Pd, a coarser mesh of k-points may change the gradient by up to a quarter, or by 0.04 × 10²¹ V/m² where it is small.", "Where the asymmetry is near 1, Vzz's sign and axis say little."]}, "run_times": {"this_property": ["Our DFT code, r²SCAN single point with electric field gradients (10 atoms, 1,820 k-points): 2.5 min on 16 vCPUs (Intel Xeon).", "Our DFT code, r²SCAN single point with electric field gradients on a coarser k-mesh as a check (10 atoms, 800 k-points): 51 s on 16 vCPUs (Intel Xeon).", "Our DFT code, r²SCAN single point (10 atoms, 360 k-points): 33 s on 16 vCPUs (Intel Xeon).", "Together these used 62 vCPU-minutes."]}}